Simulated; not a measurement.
{"formula": "RbNdTa2O7", "space_group": "P4/mmm", "property": "surface energy and band edges", "of": {"face": "(1 0 0)", "terminations": ["RbNdO2, with Ta2O5 at 1.93 Å beneath it as cut", "Ta2O5, with RbNdO2 at 1.93 Å beneath it as cut"]}, "method": {"name": "r²SCAN on a slab, with HSE06 for the band edges that are marked so", "program": "our DFT code", "known_error": "In our tests on ten faces, ionisation energies were on average 0.4 eV off in HSE06 and 0.8 in r²SCAN, and up to 1.1 and 1.7 too low (MgO), and seven faces' affinities 0.3 and 0.4 eV off on average, and up to 0.9 and 1.2; the surface energy is untested."}, "notes": ["The cut breaks 9.3 Nd–O (2.65 to 2.73 Å), 9.3 Rb–O (3.14 Å) and 4.6 Ta–O (1.98 Å) bonds per nm², for the two new faces together.", "The slab's two sides differ, so its energy and stress are their means, and any pair of numbers is in the order of the terminations.", "The band edges leave out the 4f levels of Nd, which may really lie in the gap and set the ionisation energy or the affinity.", "The slab is bare and stoichiometric. A learned potential (PET-OMat) chose its cut and starting positions, from which r²SCAN relaxed it, with its middle held. A reconstruction may have been missed.", "The values leave out spin–orbit coupling.", "The remaining notes are on the crystal's structure and ground state.", "Nd is calculated as trivalent, with its 4f electrons held in the core, so their moment and levels are left out. Its PAW file is pslibrary's, regenerated with an added f projector that was set by agreement with VASP.", "The gap in r²SCAN is usually too narrow, but the 4f levels that are left out, above all Pr's and Tb's, can really lie inside a wide gap, and make the real one narrower still.", "The ground state's values with spin–orbit coupling are our DFT code's without it, plus the changes that VASP finds in r²SCAN, since our DFT code can't add it with our PAW files that hold 4f electrons in the core."], "caution": "Some of these results are doubtful; see the notes after them.", "structure": {"cell": {"a": 3.864, "c": 11.187}, "sites": [["Rb", "1a", 0, 0, 0], ["Nd", "1b", 0, 0, 0.5], ["Ta", "2h", 0.5, 0.5, 0.2985], ["O", "1d", 0.5, 0.5, 0.5], ["O", "2h", 0.5, 0.5, 0.1388], ["O", "4i", 0, 0.5, 0.3381]], "relaxed_in": "r²SCAN", "starting_structure": "a calculated one from the Open Quantum Materials Database", "slab": {"atoms": 55, "thickness_A": 19.3, "surface_cell": {"a": 3.86, "b": 11.19, "gamma": 90.0}}}, "values": {"mean_surface_energy_J_per_m2": 0.8, "ionisation_energy_eV": [4.67, 6.06], "electron_affinity_eV": [2.02, 3.42], "ionisation_energy_hse06_eV": [5.41, 6.76], "electron_affinity_hse06_eV": [1.73, 3.07], "mean_tensile_surface_stress_averaged_over_directions_N_per_m": -0.2, "outer_atoms_move_out_from_slab_middle_A": [{"Rb": -0.5, "Nd": -0.34, "O": -0.04}, {"Ta": 0.1, "O": {"least": -0.23, "greatest": 0.99}}]}, "ground_state": {"method": "r²SCAN", "program": "our DFT code", "energy_above_hull_meV_per_atom": 42, "magnetic_order_without_4f_moments": "none"}, "notes_on_the_results": {"notes": ["Relaxing moves Rb atoms by up to 2.8 Å, so the values are of a face that has rearranged, and may no longer end as it was cut.", "The surface energy isn't converged with thickness: a thinner slab gives 1.05 J/m².", "The surface stress isn't converged with thickness: a thinner slab gives 0.6 N/m."]}, "run_times": {"this_property": ["The learned potential PET-OMat, first guess at the structure, which DFT may not use (11 atoms): 11 s on 4 vCPUs (AMD EPYC).", "The learned potential PET-OMat, screening and relaxations of candidate slabs, 4 runs (at most 128 atoms): from 73 s (1 face) to 8.1 min (12 faces) on 16 vCPUs (AMD EPYC), summing to 19 min.", "Our DFT code, r²SCAN single point, 13 runs: from 18 s (88 atoms, 2 k-points, cell with vacuum) to 1.8 min (55 atoms, 70 k-points, cell with vacuum) on 16 vCPUs (AMD EPYC), summing to 8.7 min.", "Our DFT code, r²SCAN single point, 7 runs: from 10 s (11 atoms, 84 k-points) to 43 s (33 atoms, 12 k-points, cell with vacuum) on 4 vCPUs (AMD EPYC), summing to 2.2 min.", "Our DFT code, r²SCAN relaxation in a fixed cell, 8 runs (cell with vacuum): from 30 s (33 atoms, 10 k-points, 8 steps) to 2.5 min (132 atoms, 6 k-points, 9 steps) on 16 vCPUs, summing to 11 min.", "Our DFT code, r²SCAN single point with band energies, 4 runs (cell with vacuum): from 57 s (55 atoms, 12 k-points, bands at 21 k-points) to 2.2 min (110 atoms, 6 k-points, bands at 14 k-points) on 16 vCPUs (AMD EPYC), summing to 6.3 min.", "Our DFT code, r²SCAN single point with band energies (11 atoms, 50 k-points, bands at 1 k-point): 7 s on 4 vCPUs (AMD EPYC).", "Our DFT code, HSE06 single point with band energies (11 atoms, 50 k-points, bands at 3 k-points): 57 s on 16 vCPUs (AMD EPYC).", "Our DFT code, HSE06 single point (33 atoms, 8 k-points, cell with vacuum): 7.8 min on 16 vCPUs (AMD EPYC).", "Our DFT code, HSE06 single point (88 atoms, 2 k-points, cell with vacuum): 49 min on 32 vCPUs (AMD EPYC).", "Together these used 41 vCPU-hours.", "These runs were for 5 cuts of its faces together."]}}